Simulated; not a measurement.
{"formula": "CsOsH2Br8", "space_group": "P-1", "property": "lattice thermal conductivity", "of": {"temperature_K": 600}, "method": {"name": "the phonons' Boltzmann equation with three-phonon, four-phonon and isotope scattering but none by spins, and wave-like tunnelling between branches, on forces from r²SCAN+rVV10", "program": "The DFT code, phono3py 4.13 and FourPhonon 1.3, with our own scripts for the force constants", "known_error": "In our tests near 300 K, some in PBEsol, crystals that were too anharmonic for this method or had imaginary modes came out at 0.3 to 4 times the measured value."}, "notes": ["The crystal is taken as perfectly ordered, and any mixing of its elements on one kind of site, as in a solid solution, would usually lower the conductivity, and greatly if their masses differ widely.", "The forces are those of the antiferromagnetic state that was calculated, at 0 K. Heat that the spins carry is left out, and so is their scattering of phonons. That scattering would lower the lattice's part, above all where the spins are disordered. In our test at 300 K, MnF₂, MnO and MnTe, and NiO and Fe₂O₃ with a U, came out at 0.7 to 1.4 times their measured conductivities, but Cr₂O₃ at 3.4 times.", "An element's sites are numbered in the order in which the structure lists them.", "Wavevectors q are in the reciprocal axes of the conventional cell.", "The values leave out spin–orbit coupling.", "The remaining notes are on the crystal's structure and ground state.", "Without a U, the gap in r²SCAN+rVV10 of a compound with moments on an open d shell can be several times too narrow.", "With spin–orbit coupling a gap in r²SCAN+rVV10 is usually too narrow, so it needn't be nearer the real one than the gap without.", "The magnetic orders were compared without spin–orbit coupling, which is strong on Os, and can change which is lowest.", "r²SCAN+rVV10 can choose the wrong magnetic order, or give one to a crystal that really has none."], "caution": "Some of these results are doubtful; see the notes after them.", "structure": {"cell": {"a": 6.557, "b": 6.576, "c": 9.179, "alpha": 77.98, "beta": 83.99, "gamma": 60.37}, "sites": [["Cs", "1a", 0, 0, 0], ["Os", "1g", 0, 0.5, 0.5], ["H", "2i", 0.3316, 0.3906, 0.1484], ["Br", "2i", -0.0011, 0.7682, 0.649], ["Br", "2i", 0.3046, 0.155, 0.6617], ["Br", "2i", 0.3146, 0.5417, 0.3404], ["Br", "2i", 0.3405, 0.3288, 0.0012]], "relaxed_in": "r²SCAN+rVV10", "starting_structure": "a calculated one from the Alexandria database"}, "values": {"conductivity_W_per_m_K": null}, "ground_state": {"method": "r²SCAN+rVV10", "program": "dft", "energy_above_hull_meV_per_atom": 4, "magnetic_order": "antiferromagnetic"}, "notes_on_the_results": {"notes": ["The conductivity isn't settled, since in displacements as large as thermal motion's at 600 K the cubic forces are 32.3% of the harmonic ones, and we trust force constants of the lattice at rest only up to 30%. The fitted force constants give no imaginary phonon.", "The calculation gives its phonons a mean width of 24.3% of their frequencies, counting none as over 100%, which is too wide for the method, whose limit is 8%. That width may be the method's error, since the crystal has stiff bonds, with phonons up to 2029 cm⁻¹, and where such bonds swing, as in a molecular ion, this method can overstate four-phonon scattering. Without four-phonon scattering, whose calculated rates are unsure once they are so high, the mean width would be 7.1%. The solution itself came to 0.46 W/(m K), as a mean over directions. That and the figures below may be far off, and count as no values. In our tests, crystals that were too anharmonic mostly came out at 0.4 to 0.9 times their measured conductivities, but CuI at 4 times. The force constants were fitted to the forces in 70 randomly displaced supercells, with Born charges found by perturbation theory with PBEsol+U, on the crystal as relaxed in that, with a U of 2.5 eV on Os.", "By direction, the solution came to 0.23 W/(m K) along a, 0.36 along b and 0.93 along c, and its principal values are 0.19, 0.22 and 0.98. The lowest lies 30° from the normal to a and c.", "The heat capacity is 1.39 MJ/(m³ K). In displacements as large as classical thermal motion's, the cubic forces are 32% of the harmonic ones. The strongest bonds set that figure, which says little of a loosely held atom. Over all the modes, most of which carry little heat, the phonons' widths are on average 24.3% of their frequencies, and would be 7.1% without four-phonon scattering. Four-phonon collisions make 32% of the scattering of those that carry the heat.", "Half of the heat is carried by phonons below 21 cm⁻¹, and nine tenths below 68, in a spectrum that reaches 2029 and whose widest gap runs from 518 to 1955. Half is carried by free paths of over 2.8 nm, in modes that hold 1.2% of the heat capacity. Half is carried by phonons that are faster than 1.1 km/s, and half by those that live longer than 2.4 ps. These medians follow whichever modes still carry the heat, so more scattering can raise them. Those figures are of the mean over directions. In the worst one, half of the heat is carried by modes that hold 0.68% of the heat capacity, and the carriers' velocities have a median component that way of 0.76 km/s, and their lifetimes a median of 2.6 ps. In the best, those are 0.74%, 0.89 km/s and 2.1 ps.", "By frequency, in steps of 20 cm⁻¹ from zero, the shares of the heat are 48, 35, 6, 5, 2 and 1%, with 5% above 120. By branch, counted from the lowest at each wavevector, the first 6 carry 23, 27, 25, 4, 3 and 1%, and the other 30 together 16%.", "These are the 8 modes with the largest shares of the heat on this mesh of 847 wavevectors, each with its number of equivalent wavevectors, its frequency, speed and lifetime, and their joint share: branch 3 at q = (0, 0, 1/7), ×2, 14 cm⁻¹, 2.6 km/s, 5.3 ps, 1.9%; branch 3 at q = (1/11, 0, 0), ×2, 11 cm⁻¹, 1.9 km/s, 8.8 ps, 1.6%; branch 3 at q = (1/11, 1/11, 0), ×2, 11 cm⁻¹, 2.0 km/s, 8.3 ps, 1.6%; branch 3 at q = (0, 1/11, 0), ×2, 11 cm⁻¹, 2.0 km/s, 7.9 ps, 1.5%; branch 1 at q = (0, 0, 1/7), ×2, 6 cm⁻¹, 1.1 km/s, 20 ps, 1.2%; branch 3 at q = (1/11, 1/11, 1/7), ×2, 15 cm⁻¹, 2.4 km/s, 4.3 ps, 1.1%; branch 3 at q = (0, 1/11, 1/7), ×2, 15 cm⁻¹, 2.4 km/s, 4.1 ps, 1.1%; branch 3 at q = (1/11, 0, −1/7), ×2, 16 cm⁻¹, 2.2 km/s, 5.2 ps, 1.1%. The modes nearest Γ also stand for the longer waves that the mesh misses, so their shares, and those of the lowest frequencies, depend on the mesh. The four-phonon rates are sampled at random, so the lifetime and share of a mode that is scattered mostly that way can be far off.", "It would be 15% higher without four-phonon scattering, the same with one isotope of each element, and the same by relaxation times. Tunnelling between modes gives 77% of it, or 0.35 W/(m K), which is left out of the shares of the heat above. Our own correction for the longest sound waves, which phono3py's mesh samples poorly, gives 3% of the conductivity. In grains of 100 nm, whose walls scatter every phonon, it is 0.46 W/(m K), or 100% as much. That includes 0.35 W/(m K) of tunnelling, which was calculated again with the walls' scattering added to the modes' widths. Of the heat in those grains, tunnelling aside, half is carried below 22 cm⁻¹ and nine tenths below 70, and the lowest three branches carry 74%. With tunnelling, the conductivity within such a grain is 0.23 W/(m K) along a, 0.35 along b and 0.93 along c. Tunnelling isn't calculated again for the mean values without four-phonon scattering and with one isotope of each element, but is held at 0.35 W/(m K).", "By the fitted force constants, the lowest optical mode at Γ is 31 cm⁻¹, with 52% of its kinetic energy on Br (33% on Br4) and 40% on Cs; and the lowest mode of the waves that double the cell, at q = (0, 0, 1/2), is 17 cm⁻¹, with 70% of its kinetic energy on Br (26% on Br1 and 22% on Br2) and 30% on Os. Under 40 cm⁻¹ the fit can be off by tens of cm⁻¹, and can hide a weak instability. A mode can be low because its atoms are heavy, so these shares needn't show which atom is held most loosely.", "At 600 K its phonons are strongly damped. Heat then also shifts their frequencies, which is left out, and can change the value by a third or more. The widths and the four-phonon share may be too high, and the conductivity too low, since the crystal has stiff bonds, with phonons up to 2029 cm⁻¹, and where such bonds swing, as in a molecular ion, this method can overstate four-phonon scattering. Hydrogen's zero-point motion is large, and its effect on the force constants is left out. In our test, r²SCAN gave LiH 1.5 times its measured conductivity, and NaH 3 times a pressed pellet's.", "A separate calculation of its harmonic spectrum, by frozen waves, found no imaginary mode at its own wavevectors."]}, "run_times": {"this_property": ["Drawing of randomly displaced supercells: 1 s on 4 vCPUs (AMD EPYC).", "r²SCAN+rVV10 single point, 74 runs (spin-polarised): from 12 s (72 atoms, 4 k-points) to 1.8 min (96 atoms, 4 k-points) on 16 vCPUs, summing to 56 min.", "PBEsol+U single point, 3 runs (24 atoms, spin-polarised): from 4 s (18 k-points) to 61 s (72 k-points) on 16 vCPUs, summing to 78 s.", "PBEsol+U relaxation (24 atoms, 36 k-points, spin-polarised, 8 steps): 14 s on 16 vCPUs (AMD EPYC).", "PBEsol+U single point with band energies, 2 runs (24 atoms, 72 k-points, spin-polarised): 13 s (bands at 23 k-points) and 59 s (bands at 101 k-points) on 16 vCPUs.", "PBEsol+U DFPT permittivity and Born charges with their ground state (24 atoms, 72 k-points, further k-points of its own for the field's response, spin-polarised): 3.1 min on 16 vCPUs (Intel Xeon).", "phono3py and FourPhonon, phonon Boltzmann transport with three-phonon scattering and randomly sampled four-phonon processes, after a fit of force constants to given forces (12 atoms, 847 three-phonon q-points): 9.1 min on 16 vCPUs (AMD EPYC).", "Together these used 19 vCPU-hours."]}}